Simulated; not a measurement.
{"formula": "BN", "space_group": "P6_3/mmc", "property": "self-trapping of a carrier as a small polaron", "of": {"carrier": "hole"}, "method": {"name": "r²SCAN+rVV10 supercell at one k-point, searched from several distortions in PBEsol, with the carrier's self-interaction avoided by taking its energy from an orbital of the distorted, neutral cell and its forces from a run with a twentieth of it", "program": "VASP 6.6.1, with our DFT code for the permittivities", "known_error": "In 34 cases in oxides and halides, of which only three were free holes, it agreed with measurement on whether a carrier traps itself."}, "notes": ["A starting distortion around a single atom was calculated for N, and for no other element.", "The remaining notes are on the crystal's structure and ground state.", "The gap in r²SCAN+rVV10 is typically 20 to 30% too narrow, by our tests."], "structure": {"cell": {"a": 2.501, "c": 6.526}, "sites": [["B", "2c", "1/3", "2/3", 0.25], ["N", "2d", "1/3", "2/3", 0.75]], "relaxed_in": "r²SCAN+rVV10", "starting_structure": "a measured one from the Crystallography Open Database"}, "values": {"trapping_energy_eV": 0.0}, "ground_state": {"method": "r²SCAN+rVV10", "program": "our DFT code", "energy_above_hull_meV_per_atom": 0, "magnetic_order": "none"}, "notes_on_the_results": {"notes": ["The supercell has 96 atoms, and its images lie 9.9 Å apart. In that cell, at one mean-value k-point, away from Γ, VASP relaxed one starting distortion with PBEsol, in which it never bound the hole, and then that one with r²SCAN+rVV10. In r²SCAN+rVV10, at that k-point, the undistorted cell's highest filled orbital is 100% on N, counting only what lies within spheres about the atoms.", "No self-trapped hole was found. From the likeliest starting structure it spread too far to count as localised in both functionals, even when the forces that it exerts on the atoms were artificially increased. So the trapping energy is given as 0. A large polaron, wider than the cell, isn't ruled out."]}, "run_times": {"this_property": ["Our DFT code, r²SCAN single point, 2 runs (4 atoms): 3 s (324 k-points) and 7 s (1,350 k-points) on 4 vCPUs.", "Our DFT code, r²SCAN single point with band energies, 3 runs (4 atoms, 324 k-points): from 3 s (bands at 38 k-points) to 4 s (bands at 140 k-points) on 4 vCPUs, summing to 10 s.", "Our DFT code, r²SCAN DFPT Γ-point phonons, permittivity and Born charges with their ground state (4 atoms, 324 k-points, 324-point k-mesh for the density and further k-points of its own for the field's response): 8 s on 4 vCPUs (Intel Xeon 6975P-C).", "pydefect, finite-size charge corrections, 2 runs: 2 to 4 s each on 4 vCPUs (Intel Xeon)."]}}